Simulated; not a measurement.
{"formula": "Ba2InPaO6", "space_group": "Fm-3m", "property": "relaxed structure and formation energy", "method": {"name": "r²SCAN", "program": "dft", "known_error": "On compounds of Pa to Cm in our tests, with or without rVV10, it missed over 50 measured formation enthalpies by 0.07 to 0.08 eV per atom and 147 volumes by 2.2% on average. Its competing phases and elements may have used any of our builds. Put on one zero, their energies agreed within 0.13 meV per atom in nine of ten, but about one magnetic run in fifty ended in another state."}, "notes": ["A learned potential took the relaxation's first steps, and DFT finished it. No distortion of lower symmetry was looked for, except any that an order of spins or orbitals brings, so the crystal may be unstable against one.", "The values with spin–orbit coupling rest on a further run, with no atom moved. All the others leave it out. With Pa to Cm we haven't tested the coupling's effect on the formation energy against measurement, and it can differ much between functionals and between programs.", "The hull is built from a list of measured and predicted phases of these elements, in the same method. Most of those were relaxed by a learned potential and then loosely by DFT, which in a few left the potential's cell as it was.", "In our tests the cohesive energies of Th to Cm missed by up to 1 eV per atom.", "Our list of phases has no other structure of this formula, so none was compared.", "Few compounds of Pa have been made, so a missing competing phase is likelier than usual.", "Protactinium has no stable isotope, so this crystal is radioactive.", "Where empty 5f levels set the gap, that in r²SCAN can be far narrower than a hybrid functional's, and we haven't tested it against measurement.", "With spin–orbit coupling a gap in r²SCAN is usually too narrow, so it needn't be nearer the real one than the gap without."], "values": {"formation_energy_eV_per_atom": -3.138, "energy_above_hull_meV_per_atom": 0, "cohesive_energy_eV_per_atom": 6.13, "band_gap_eV": 3.67, "gap_is_direct": true, "least_direct_gap_eV": 3.67, "density_g_per_cm3": 7.39, "volume_Å3_per_atom": 16.11, "magnetic_order": "none", "formation_energy_with_spin_orbit_eV_per_atom": -3.15, "band_gap_with_spin_orbit_eV": 3.33, "least_direct_gap_with_spin_orbit_eV": 3.33, "dimensions_of_bonding": 3, "is_polar": false, "nearest_neighbours_Å": {"In–O": 2.16, "Pa–O": 2.16, "Ba–O": 3.05}, "neighbours": {"Ba": "12 O at 3.05 Å [BaO₁₂ cuboctahedron]", "In": "6 O at 2.16 Å [InO₆ octahedron]", "Pa": "6 O at 2.16 Å [PaO₆ octahedron]", "O": "1 In at 2.16 Å, 1 Pa at 2.16 Å and 4 Ba at 3.05 Å"}, "shortest_distances_of_other_pairs_Å": {"Ba–In": 3.74, "Ba–Pa": 3.74}, "lowest_mixture_of_other_formulas": [{"formula": "Ba4Pa2O9", "space_group": "P2_1/c", "share_of_atoms": 0.375, "formation_energy_eV_per_atom": -3.489, "structure_is_by_analogy": true}, {"formula": "BaIn2O4", "space_group": "P2_1/m", "share_of_atoms": 0.35, "formation_energy_eV_per_atom": -2.17, "structure_is_from": "OQMD"}, {"formula": "Ba2Pa2O7", "space_group": "Imma", "share_of_atoms": 0.275, "formation_energy_eV_per_atom": -3.695, "structure_is_by_analogy": true}], "energy_above_that_mixture_meV_per_atom": -54}, "structure": {"cell": {"a": 8.638}, "sites": [["Ba", "8c", 0.25, 0.25, 0.25], ["In", "4a", 0, 0, 0], ["Pa", "4b", 0.5, 0.5, 0.5], ["O", "24e", 0.2499, 0, 0]], "relaxed_in": "r²SCAN", "before_relaxation": {"source": "a calculated one from the Alexandria database", "space_group": "Fm-3m", "cell": {"a": 8.722}, "sites": [["Ba", "8c", 0.25, 0.25, 0.25], ["In", "4a", 0, 0, 0], ["Pa", "4b", 0.5, 0.5, 0.5], ["O", "24e", 0.251, 0, 0]]}}, "notes_on_the_results": {"notes": ["Through its 12 O, Ba shares faces with 6 Ba, 4 In and 4 Pa, and corners with 12 Ba. Through its 6 O, In shares faces with 8 Ba, and corners with 6 Pa. Through its 6 O, Pa shares faces with 8 Ba, and corners with 6 In.", "The formation energy is relative to bcc Ba, tetragonal In, tetragonal Pa and O₂ molecules.", "The relaxed crystal is itself among the listed phases, one from Alexandria.", "No moments survive from a start with parallel spins.", "The band gap is direct, at L. The valence bands are as high at a point near k = (0.54, 0.54, 0), to within 0.01 eV. The conduction bands are as low at X, to within 0.01 eV. Here k is in the reciprocal axes of the conventional cell."]}, "run_times": {"relaxation_and_ground_state": ["The learned potential PET-MAD, first guess at the structure, which DFT may not use (10 atoms): 19 s on 4 vCPUs (AMD EPYC).", "r²SCAN single point, 3 runs (10 atoms): from 5 s (4×4×4 k-mesh) to 9 s (4×4×4 k-mesh, spin-polarised) on 4 vCPUs, summing to 20 s.", "r²SCAN relaxation (10 atoms, 4×4×4 k-mesh, 5 steps): 10 s on 4 vCPUs (Intel Xeon).", "r²SCAN single point with band energies, 2 runs (10 atoms, 4×4×4 k-mesh): 8 s (bands at 32 k-points) and 10 s (bands at 27 k-points) on 4 vCPUs.", "r²SCAN+SOC single point with band energies (10 atoms, 4×4×4 k-mesh, bands at 7 k-points): 10 s on 4 vCPUs (AMD EPYC).", "r²SCAN+SOC single point with band energies (10 atoms, 4×4×4 k-mesh, with a search for the band edges over many further k-points): 5 s on 16 vCPUs (AMD EPYC).", "Together these used 6.5 vCPU-minutes."]}}